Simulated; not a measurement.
{"formula": "Fe2CoPd3", "space_group": "Cmmm", "property": "relaxed structure and formation energy", "method": {"name": "r²SCAN", "program": "dft", "known_error": "On magnetic metals in our tests, it missed measured formation enthalpies by 0.08 eV per atom and volumes by 2% on average. Its competing phases and elements may have used any of our builds. Put on one zero, their energies agreed within 0.13 meV per atom in nine of ten, but about one magnetic run in fifty ended in another state."}, "notes": ["A learned potential took the relaxation's first steps, and DFT finished it. No distortion of lower symmetry was looked for, except any that an order of spins or orbitals brings, so the crystal may be unstable against one.", "The hull is built from a list of measured and predicted phases of these elements, in the same method. Most of those were relaxed by a learned potential and then loosely by DFT, which in a few left the potential's cell as it was.", "In our tests the cohesive energies of 22 transition metals missed by 0.4 eV per atom on average, and a compound carries its elements' errors in proportion.", "The states at the Fermi level are averaged over about 0.1 eV.", "A label such as Pd1 counts that element's sites, in the structure's order.", "Our list of phases has no other structure of this formula, so none was compared.", "r²SCAN puts the magnetic metals Cr, Fe and Co too low in energy beside many of their compounds, so one that has been made can seem unstable, most of all where that element is among its competing phases. In our tests, the formation energies of CoSb, Co₂P, Zr₂Co, HfCo₂, FeGe, FeSi and Cr₃Si lay about 0.1 to 0.2 eV per atom above measured ones, but those of Pt's alloys with Cr or Fe (CrPt₃, FePt, FePt₃ and Fe₃Pt) lay about as far below.", "r²SCAN can give a metal moments that are too large, or that the real one lacks, and can choose the wrong order."], "values": {"formation_energy_eV_per_atom": -0.086, "energy_above_hull_meV_per_atom": 93, "cohesive_energy_eV_per_atom": 4.48, "band_gap_eV": 0.0, "states_at_fermi_level_per_eV_per_atom": 0.61, "unenhanced_sommerfeld_coefficient_mJ_per_K2_per_mol_of_atoms": 1.45, "density_g_per_cm3": 10.01, "volume_Å3_per_atom": 13.54, "magnetic_order": "ferromagnetic", "kind_of_order_is_decided_in_this_method": true, "net_moment_μB_per_formula_unit": 9.57, "dimensions_of_bonding": 3, "is_polar": false, "nearest_neighbours_Å": {"Fe–Pd": 2.63, "Fe–Co": 2.65}, "neighbours": {"Fe": "8 Pd (2 at 2.63, 4 at 2.65 and 2 at 2.73 Å), 2 Co at 2.65 Å and 2 Fe at 2.79 Å [cuboctahedron]", "Co": "4 Fe at 2.65 Å and 8 Pd (4 at 2.65 and 4 at 2.68 Å) [cuboctahedron]", "Pd1": "4 Fe at 2.63 Å, 4 Co at 2.65 Å and 4 Pd at 2.70 Å [cuboctahedron]", "Pd2": "6 Fe (4 at 2.65 and 2 at 2.73 Å), 2 Co at 2.68 Å and 4 Pd (2 at 2.69 and 2 at 2.70 Å) [cuboctahedron]"}, "shortest_distances_of_other_pairs_Å": {"Co–Co": 3.73}, "lowest_mixture_of_other_formulas": [{"formula": "Fe2Pd7", "space_group": "Fmmm", "share_of_atoms": 0.5, "formation_energy_eV_per_atom": -0.157, "structure_is_by_analogy": true}, {"formula": "FeCo", "space_group": "Pm-3m", "share_of_atoms": 0.333, "formation_energy_eV_per_atom": -0.219, "structure_is_from": "the Materials Project"}, {"formula": "FePd2", "space_group": "I4/mmm", "share_of_atoms": 0.167, "formation_energy_eV_per_atom": -0.161, "structure_is_from": "Alexandria"}], "energy_above_that_mixture_meV_per_atom": 93}, "structure": {"cell": {"a": 3.771, "b": 11.561, "c": 3.728}, "sites": [["Fe", "4i", 0, 0.3391, 0], ["Co", "2a", 0, 0, 0], ["Pd", "2c", 0.5, 0, 0.5], ["Pd", "4j", 0, 0.1669, 0.5]], "relaxed_in": "r²SCAN", "before_relaxation": {"source": "a calculated one from the Alexandria database", "space_group": "Cmmm", "cell": {"a": 3.794, "b": 11.491, "c": 3.773}, "sites": [["Fe", "4i", 0, 0.3373, 0], ["Co", "2a", 0, 0, 0], ["Pd", "2c", 0.5, 0, 0.5], ["Pd", "4j", 0, 0.1663, 0.5]]}}, "notes_on_the_results": {"notes": ["The formation energy is relative to ferromagnetic bcc Fe, ferromagnetic fcc Co (lower in r²SCAN than its usual form) and fcc Pd (ferromagnetic in r²SCAN, unlike the real metal; the moments lower that metal by about 10 meV per Pd atom)."]}, "run_times": {"relaxation_and_ground_state": ["The learned potential PET-OMat, first guess at the structure, which DFT may not use (6 atoms): 9 s on 4 vCPUs (AMD EPYC).", "r²SCAN single point, 10 runs: from 7 s (6 atoms, 576 k-points, light settings) to 29 s (6 atoms, 1,080 k-points, spin-polarised) on 4 vCPUs (AMD EPYC), summing to 2.8 min.", "r²SCAN single point, 13 runs (spin-polarised): from 7 s (12 atoms, 288 k-points, light settings) to 66 s (24 atoms, 324 k-points) on 16 vCPUs (AMD EPYC), summing to 4.2 min.", "r²SCAN relaxation, 5 runs (spin-polarised): from 16 s (6 atoms, 480 k-points, 6 steps) to 75 s (24 atoms, 180 k-points, 6 steps) on 16 vCPUs (AMD EPYC), summing to 3.2 min.", "r²SCAN single point with band energies (6 atoms, 1,080 k-points, bands at 415 k-points, spin-polarised): 10 s on 16 vCPUs (AMD EPYC).", "Together these used 2.2 vCPU-hours."]}}